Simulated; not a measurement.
{"formula": "AgCoS2", "space_group": "R-3m", "property": "relaxed structure and formation energy", "method": {"name": "r²SCAN", "program": "dft", "known_error": "On compounds other than oxides and halides in our tests, it missed measured formation enthalpies by 0.06 eV per atom and volumes by 1.6% on average. Its competing phases and elements may have used any of our builds. Put on one zero, their energies agreed within 0.13 meV per atom in nine of ten, but about one magnetic run in fifty ended in another state."}, "notes": ["A learned potential took the relaxation's first steps, and DFT finished it. No distortion of lower symmetry was looked for, except any that an order of spins or orbitals brings, so the crystal may be unstable against one.", "The hull is built from a list of measured and predicted phases of these elements, in the same method. Most of those were relaxed by a learned potential and then loosely by DFT, which in a few left the potential's cell as it was.", "In our tests the cohesive energies of 22 transition metals missed by 0.4 eV per atom on average, and a compound carries its elements' errors in proportion.", "Our list of phases has no other structure of this formula, so none was compared.", "r²SCAN puts Cu's and Ag's filled d levels too high, so such a compound's gap is typically 0.6 to 1.1 eV too narrow, and can close."], "caution": "Some of these results are doubtful; see the notes after them.", "structure": {"cell": {"a": 3.349, "c": 21.201}, "sites": [["Ag", "3a", 0, 0, 0], ["Co", "3b", 0, 0, 0.5], ["S", "6c", 0, 0, 0.1125]], "relaxed_in": "r²SCAN", "before_relaxation": {"source": "a calculated one from the Open Quantum Materials Database", "space_group": "R-3m", "cell": {"a": 3.362, "c": 21.252}, "sites": [["Ag", "3a", 0, 0, 0], ["Co", "3b", 0, 0, 0.5], ["S", "6c", 0, 0, 0.1134]]}}, "values": {"formation_energy_eV_per_atom": -0.404, "energy_above_hull_meV_per_atom": 0, "cohesive_energy_eV_per_atom": 3.78, "band_gap_eV": 0.63, "gap_is_direct": false, "least_direct_gap_eV": 1.23, "density_g_per_cm3": 5.59, "volume_Å3_per_atom": 17.16, "magnetic_order": "none", "dimensions_of_bonding": 3, "is_polar": false, "nearest_neighbours_Å": {"Co–S": 2.25, "Ag–S": 2.38}, "neighbours": {"Ag": "2 S at 2.38 Å (180° apart)", "Co": "6 S at 2.25 Å [CoS₆ octahedron, angles 84 to 96°]", "S": "3 Co at 2.25 Å and 1 Ag at 2.38 Å"}, "shortest_distances_of_other_pairs_Å": {"Ag–Ag": 3.35, "Co–Co": 3.35}, "lowest_mixture_of_other_formulas": [{"formula": "Co3S4", "space_group": "Fd-3m", "share_of_atoms": 0.438, "formation_energy_eV_per_atom": -0.541, "structure_is_from": "the Materials Project"}, {"formula": "Ag2S", "space_group": "Cmcm", "share_of_atoms": 0.375, "formation_energy_eV_per_atom": -0.125, "structure_is_from": "the Materials Project"}, {"formula": "CoS2", "space_group": "Pa-3", "share_of_atoms": 0.188, "formation_energy_eV_per_atom": -0.46, "structure_is_from": "the Materials Project"}], "energy_above_that_mixture_meV_per_atom": -35}, "notes_on_the_results": {"notes": ["With a gap as narrow as this crystal's, r²SCAN can put the wrong valley lowest, as it does in Ge.", "Through its 6 S, Co shares edges with 6 Co. That count leaves out Ag.", "The formation energy is relative to fcc Ag, ferromagnetic fcc Co (lower in r²SCAN than its usual form) and orthorhombic S₈.", "The relaxed crystal is itself among the listed phases, one from OQMD.", "No lower state came from starting with parallel or opposed spins.", "The band gap is indirect, from a point near k = (0.05, 0, 1.4) to a point near k = (0, 0.3, 0.87). The least direct gap lies at a point near k = (0.03, 0.27, 0.87). Here k is in the reciprocal axes of the conventional cell."]}, "run_times": {"relaxation_and_ground_state": ["The learned potential PET-OMat, first guess at the structure, which DFT may not use (4 atoms): 13 s on 4 vCPUs (AMD EPYC).", "r²SCAN single point, 9 runs: from 3 s (4 atoms, 256 k-points, light settings) to 23 s (8 atoms, 200 k-points, spin-polarised, light settings) on 4 vCPUs (AMD EPYC), summing to 83 s.", "r²SCAN relaxation (4 atoms, 338 k-points, 6 steps): 6 s on 4 vCPUs (AMD EPYC).", "r²SCAN single point with band energies, 3 runs (4 atoms, 432 k-points): from 6 s (bands at 15 k-points) to 9 s (bands at 209 k-points) on 4 vCPUs (AMD EPYC), summing to 22 s.", "Together these used 8.3 vCPU-minutes."]}}